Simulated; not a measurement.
{"step": "IrCl(CO)3* → IrCl(CO)2* + CO*", "covered_by": "Si*, 12 in the cell, or 7.6 a nm²", "face": "IrSi(011)", "about": "Part of a network of reactions for the thermal atomic layer deposition of IrSi on itself. The slab was cut from the crystal at rev-vdW-DF2's lattice (a = 5.556, b = 3.295, c = 6.265 Å), and is 7.4 Å thick, with its lowest 50% of atoms held and Si outermost. In rev-vdW-DF2 it had the lowest surface energy, by only 1 to 3%, of 38 endings of 9 low-index faces that aren't polar, each in its smallest cell, at chemical potentials midway between those of the film's equilibria with its two neighbouring solids. In rev-vdW-DF2's tests of this slab with Cl, CO and an adatom, a finer k-mesh than the energies' moved an energy of adsorption by up to 0.03 eV (1.6%), and more held layers by 0.07 eV (4.1%), where the percentages are of those energies' mean size.", "method": "Plane-wave PAW DFT in our DFT code. rev-vdW-DF2 made the structures and vibrations, from starts that learned potentials proposed, and r²SCAN+rVV10, optB88-vdW and RPBE are single points on those structures. optB88-vdW is close kin to rev-vdW-DF2, so their agreement shows little. RPBE has no dispersion, so it binds large fragments too weakly, to the slab and to each other. A star marks what is adsorbed. Energies are electronic, with no zero-point energy unless they say so. PET-MAD ran with D3 dispersion. The slab is Ir48Si48, with its lowest 48 atoms held, in a cell of 1.57 nm² by 27.5 Å, with a dipole correction. Its k-mesh is 2×2 shifted for structures and 2×2 shifted for energies, which are extrapolated from a Gaussian smearing of 0.2 eV. Each energy had a search for lower electronic states. rev-vdW-DF2's also tested for a magnet, and the other methods have spin only where it found one. In a bond or a structure the slab's atoms are marked (s) and the layer's (l), and z is from the slab's highest atom under the layer alone. Atoms count as bonded within 1.22 times the sum of their covalent radii plus 0.1 Å, and hollows of different stacking aren't told apart. Wavenumbers are with the slab held still, so by the reduced mass the stretch of a bond to one of its atoms is too low, by up to about half where that atom is much the lighter. The layer is held still too, so the stretch of a heavy atom's bond to one of its light atoms can be several times too low. The layer serves as the surface. Its atoms stay near their places in the lowest arrangement found in which all touch the slab, and none of the slab's moves by over about 1.8 Å. Each energy is taken against that layer alone. Whatever the equation names is added to the whole layer. Whether such a layer would form, or last at a process's temperature, isn't tested here. Each reactant and product is at its lowest found, in a cell of its own with the whole layer.", "the_layer_alone_in_rev-vdW-DF2": {"copies_by_their_bonds": {"Si to 2 Ir and 1 Si": 8, "Si to 2 Ir": 4}, "contacts_of_bonding_length_between_copies": {"Si–Si": 12}}, "search": "The learned potential PET-MAD began 18 scans and 40 guesses with the bonds half made, and refined the lowest. DFT tried 2 of its lowest paths, and a lower one may exist. Moves between sites are taken to be faster than the step.", "known_errors": ["Against 15 barriers of small molecules on Ru, Rh, Ir and NiAl, derived from measurements (three are those of functionals that match molecular beams, one of them RPBE), the mean absolute error was 0.41 eV (46% of the mean size) in rev-vdW-DF2, 0.50 (55%) in r²SCAN+rVV10, 0.35 (39%) in optB88-vdW and 0.16 (18%) in RPBE. On average rev-vdW-DF2 put the 7 from the gas 0.56 eV (77%) too low, the 5 splittings on the surface 0.29 eV (31%) too low and the 3 recombinations 0.28 eV (22%) too high. In rev-vdW-DF2, 29 differences between them of over 0.2 eV (0.87 on average) were 58% off, and 86% had the right sign. So rev-vdW-DF2 missed our pass mark (0.2 eV and 25%, with differences under 50% off and 85% right in sign). RPBE met it. Trends between faces are barely tested. No measured case had a halogen, a precursor or a large ligand, or was on Mo or a silicide.", "In all 26 whole reactions that were checked against tabulated enthalpies (of metal halides, carbonyls and RuO₄), all four methods put the way from the gaseous precursor to the film too far uphill, by a mean 1.6 to 1.9 eV a molecule (47% to 57% of the mean size). Their spread doesn't show this error, and how it's shared among the steps is unknown.", "That check is of clean faces. Among spectators only two values were checked, water's binding among O on Ru and CO's barrier to burning among O on Rh (with 0.44 of a layer, against the measured 0.5), and the mean absolute error was 0.18 eV (20% of the mean size) in rev-vdW-DF2, 0.33 (37%) in r²SCAN+rVV10, 0.18 (21%) in optB88-vdW and 0.27 (30%) in RPBE. These are too few for a pass.", "A lower arrangement may exist. A fragment that is no step's reactant has seldom had such a start.", "Of 161 random states and tops on covered faces, a search twice as long from another seed found one lower by over 0.1 eV for 29 (18%), by 1.12 eV at most, and only a higher one for 25. It found one for 1 of the 2 that had none.", "In 14 random cases with no spin in the narrower cells, VASP's r²SCAN+rVV10 gave the saddles' heights over their two ends within 0.008 eV of this program's on average (1.0% of their mean size), and 0.04 eV at worst."], "outcome": "On the lowest proposed path DFT couldn't converge this step's saddle, so the barrier is only an estimate, which may be too high or too low. The top is no stationary point: DFT relaxed it with its reacting coordinates held where PET-MAD's path was highest, and with springs on any other bond within the adsorbate that was about to part. ", "top_above_the_reactants_eV": {"clean": {"rev-vdW-DF2": 0.05, "r²SCAN+rVV10": 0.02, "optB88-vdW": 0.06, "RPBE": 0.01}}, "top_above_the_free_molecule_eV": {"clean": {"rev-vdW-DF2": -2.91, "r²SCAN+rVV10": -3.42, "optB88-vdW": -2.82, "RPBE": -1.56}}, "in_rev-vdW-DF2": {"apart": {"IrCl(CO)3*": "Ir to 1 Si; C to 2 Si; O to 1 Si; Cl to 1 Si"}, "at_the_top": {"bonds_to_the_slab_Å": {"Ir1–Si(l)": [2.42, 2.44], "Cl8–Si(s)": [2.31]}, "own_bonds_Å": {"Ir1–C2": 1.85, "C2–O3": 1.16, "Ir1–C4": 1.96, "C4–O5": 1.15, "C6–O7": 1.14, "Ir1–Cl8": 2.43}, "bader_charge_e": -0.94, "bader_charges_e": {"Ir1": 0.03, "C2": 0.95, "O3": -1.11, "C4": 0.97, "O5": -1.09, "C6": 1.03, "O7": -1.14, "Cl8": -0.59}, "work_function_eV": {"the_layer_alone": 4.72, "with_it": 4.7}, "wavenumbers_cm-1": "62i 20 36 46 51 67 75 84 99 107 116 130 176 213 273 378 397 418 481 516 537 1986 2014 2027", "structure_Å": "Ir1 0.00 0.00 2.73; C2 -1.63 0.83 3.01; O3 -2.64 1.37 3.15; C4 0.96 0.82 4.23; O5 1.54 1.37 5.06; C6 -0.66 -2.33 4.20; O7 -1.52 -2.38 4.95; Cl8 1.96 -1.33 2.20; Si(l) 0.78 1.53 1.02; Si(l) -1.15 -1.30 1.01; Si(s) 1.91 -1.20 -0.10"}}, "doubts": ["Some of these results are doubtful; see the notes after them."], "notes_on_the_results": {"doubts": ["In rev-vdW-DF2 1 of 5 starts of IrCl(CO)3* didn't stay as they were. The lowest of those became Ir(CO)3* + Cl*, 0.77 eV below the given state, which may be short-lived.", "On PET-MAD 27 of 112 starts of IrCl(CO)3* broke up, so it may split as it lands. Its state is only the lowest that stayed whole.", "In rev-vdW-DF2 3 of 5 starts of IrCl(CO)3* on the clean face didn't stay as they were. The lowest of those became IrCl(CO)2* + CO*, 0.33 eV below the given state, which may be short-lived.", "On PET-MAD 38 of 112 starts of IrCl(CO)3* on the clean face broke up, so it may split as it lands. Its state is only the lowest that stayed whole.", "Another path has a saddle in rev-vdW-DF2, at +0.47 eV from this top."]}, "run_times": ["a search for a fragment's layers with the learned potential PET-MAD (132 atoms): 5,184 s on 16 vCPUs (AMD EPYC).", "anneals by molecular dynamics, and relaxations with a learned potential, and not DFT (108 atoms): 85 s on one shared H100.", "relaxations with a learned potential, and not DFT (108 atoms): 2 s on one shared H100.", "rev-vdW-DF2 relaxation of a slab in our DFT code, 5 runs (108 atoms): 117 to 220 s each on 16 vCPUs (AMD EPYC, Intel Xeon).", "rev-vdW-DF2 single point on a slab in our DFT code, with a search for lower electronic states, 4 runs (108 to 116 atoms): 28 to 1,047 s each on 16 vCPUs (AMD EPYC, Intel Xeon).", "a search for a fragment's poses with the learned potential PET-MAD (116 atoms): 1,620 s on 16 vCPUs (AMD EPYC).", "a search for a step's saddles with the learned potential PET-MAD (116 atoms): 3,269 s on 16 vCPUs (AMD EPYC).", "rev-vdW-DF2 search for a saddle and its ends in our DFT code, with the learned potential PET-MAD choosing the steps (116 atoms): 3,678 s on 16 vCPUs (Intel Xeon).", "r²SCAN+rVV10 single point on a slab in our DFT code, with a search for lower electronic states, 2 runs (108 to 116 atoms): 169 to 249 s each on 16 vCPUs (AMD EPYC).", "optB88-vdW single point on a slab in our DFT code, with a search for lower electronic states, 2 runs (108 to 116 atoms): 79 to 82 s each on 16 vCPUs (Intel Xeon).", "RPBE single point on a slab in our DFT code, with a search for lower electronic states, 2 runs (108 to 116 atoms): 29 to 60 s each on 16 vCPUs (AMD EPYC, Intel Xeon).", "rev-vdW-DF2 force constants of an adsorbate by finite differences in our DFT code, 2 runs (116 atoms): 989 to 1,913 s each on 16 vCPUs (Intel Xeon)."]}